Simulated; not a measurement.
{"fragment": "cyclo[CCCH(O)CHCHCH]", "formula": "C6H4O", "face": "Ru(10-15)", "about": "Part of a network of reactions for the thermal atomic layer deposition of Ru on itself. The slab was cut from the crystal at rev-vdW-DF2's lattice (a = 2.711, c = 4.276 Å), and is 7.2 Å thick, with its lowest 50% of atoms held. It has narrow (0001) terraces, between steps of both close-packed sorts. In rev-vdW-DF2's tests of this slab with Cl, CO and an adatom, a finer k-mesh than the energies' moved an energy of adsorption by up to 0.01 eV (0.6%), a wider cell (where the site was the same) by 0.01 eV (0.6%), and more held layers by 0.13 eV (7.0%), where the percentages are of those energies' mean size.", "method": "Plane-wave PAW DFT. rev-vdW-DF2 made the structures and vibrations, from starts that learned potentials proposed, and r²SCAN+rVV10, optB88-vdW and RPBE are single points on those structures. optB88-vdW is close kin to rev-vdW-DF2, so their agreement shows little, and RPBE has no dispersion, so it binds large fragments too weakly. A star marks what is adsorbed. Each fragment is alone in its cell on a clean face, where a film that grows is crowded and rough. Energies are electronic, with no zero-point energy unless they say so. The slab is Ru80, with its lowest 40 atoms held, in a cell of 1.35 nm² by 22.5 Å, with a dipole correction. Its k-mesh is 2×2 shifted for structures and 3×3 for energies, which are extrapolated from a Gaussian smearing of 0.2 eV. Each energy had a search for lower electronic states. rev-vdW-DF2's also tested for a magnet, and the other methods have spin only where it found one. Free molecules and solids were relaxed in rev-vdW-DF2 too, in cells and meshes of their own, and each method has one cutoff for them and the slab. Atoms count as bonded within 1.22 times the sum of their covalent radii plus 0.1 Å, and hollows of different stacking aren't told apart. Wavenumbers are with the slab held still, so by the reduced mass the stretch of a bond to one of its atoms is too low, by up to about half where that atom is much the lighter.", "search": "The learned potential PET-MAD relaxed 112 starts, which were made by docking it at random sites. It then tried 96 changes to the lowest. Another learned potential relaxed 144 more starts. DFT relaxed 2 of the proposed structures.", "known_errors": ["Against 9 binding energies of H, O and small molecules on Ru, Rh and Ir, derived from measurements, the mean absolute error was 0.33 eV (29% of the mean size) in rev-vdW-DF2, 0.49 (43%) in r²SCAN+rVV10, 0.33 (29%) in optB88-vdW and 0.29 (25%) in RPBE. In rev-vdW-DF2, all of them were too strong. RPBE's error is mostly that of NH₃ and two alkanes, which it binds too weakly or not at all. In rev-vdW-DF2, 7 differences between them of over 0.2 eV (0.61 on average) were 25% off, and 100% had the right sign. So rev-vdW-DF2 missed our pass mark (0.2 eV and 25%, with differences under 50% off and 85% right in sign). Trends between faces are barely tested. No measured case had a halogen, a precursor or a large ligand, or was on Mo or a compound.", "A random 75 early fragments were searched again, about three times as hard and from another seed. In rev-vdW-DF2 that found a state over 0.1 eV lower (3% of a mean formation energy) in 6 of them, by at most 0.8 eV. The larger ones among them had had about 50 to 65 starts on PET-MAD, where later ones have 112."], "first_starts_that_became_something_else_on_PET-MAD": {"cyclo[C(O)CCCHCHCH]* + H*": 18, "CHCHCHCCCHO*": 5, "CCHCHCCCHO* + H*": 2, "[C]1[C][CH]2[O][CH]2[CH][CH]1*": 2, "others": 9}, "formation_energy_eV": {"reaction": "H2O(g) + 6 CH4(g) → cyclo[CCCH(O)CHCHCH]* + 11 H2(g)", "rev-vdW-DF2": 5.26, "r²SCAN+rVV10": 5.92, "optB88-vdW": 5.4, "RPBE": 8.04, "range": "2.78 eV, 45% of their mean size (0.66 eV without RPBE)", "signs": "agree"}, "in_rev-vdW-DF2": {"bonded": "O to 2 Ru; C to 2 Ru (×2); C to 1 Ru (×3)", "bonds_to_the_slab_Å": {"O1–Ru(s)": [2.05, 2.2], "C4–Ru(s)": [2.11, 2.12], "C5–Ru(s)": [2.04, 2.23], "C6–Ru(s)": [2.31], "C8–Ru(s)": [2.37], "C10–Ru(s)": [2.13]}, "own_bonds_Å": {"O1–C2": 1.46, "C2–C4": 1.51, "C4–C5": 1.43, "C5–C6": 1.48, "C6–C8": 1.45, "C2–C10": 1.53, "C8–C10": 1.45}, "bader_charge_e": -1.31, "bader_charges_e": {"O1": -0.94, "C2": 0.47, "C4": -0.29, "C5": -0.31, "C6": -0.12, "C8": -0.14, "C10": -0.15}, "work_function_eV": {"clean": 4.87, "with_it": 4.48}, "d_band_centre_of_the_bonded_atoms_when_clean_eV": -1.44, "largest_move_of_a_slab_atom_Å": 0.17, "wavenumbers_cm-1": "120 184 234 262 310 352 378 423 462 500 525 578 644 716 779 793 850 866 911 933 956 1054 1113 1198 1227 1242 1273 1320 1356 2873 3008 3028 3046", "poses_and_their_eV_above_it_on_the_structures_mesh": [["O to 2 Ru; C to 2 Ru (×2); C to 1 Ru (×3)", 0.0], ["O to 2 Ru; C to 2 Ru; C to 3 Ru; C to 1 Ru (×3)", 0.28]], "structure_Å": "O1 0.00 0.00 0.75; C2 -0.18 -1.30 1.39; H3 -0.75 -1.08 2.32; C4 -0.95 -2.21 0.48; C5 -0.67 -3.61 0.39; C6 0.43 -4.27 1.13; H7 0.20 -5.22 1.62; C8 1.35 -3.35 1.77; H9 2.07 -3.75 2.49; C10 1.17 -1.92 1.72; H11 1.77 -1.35 2.43; Ru(s) -0.52 0.21 -1.38; Ru(s) 1.79 0.44 -0.15; Ru(s) -0.19 -2.50 -1.48; Ru(s) -2.55 -1.45 -0.66; Ru(s) -2.33 -4.14 -0.67; Ru(s) 2.28 -4.90 -0.09; Ru(s) 2.22 -2.20 -0.12"}, "run_times": ["a search for a fragment's poses with the learned potential PET-MAD (91 atoms): 605 s on 16 vCPUs (AMD EPYC).", "relaxations with a learned potential, and not DFT (91 atoms): 21 s on one shared H100.", "rev-vdW-DF2 relaxation of a slab, 3 runs (80 to 91 atoms): 45 to 360 s each on 16 vCPUs (AMD EPYC, Intel Xeon).", "rev-vdW-DF2 single point on a slab, with a search for lower electronic states, 3 runs (80 to 91 atoms): 29 to 807 s each on 16 vCPUs (AMD EPYC, Intel Xeon).", "r²SCAN+rVV10 single point on a slab, with a search for lower electronic states, 2 runs (80 to 91 atoms): 156 to 474 s each on 16 vCPUs (AMD EPYC, Intel Xeon).", "optB88-vdW single point on a slab, with a search for lower electronic states, 2 runs (80 to 91 atoms): 54 to 116 s each on 16 vCPUs (AMD EPYC, Intel Xeon).", "RPBE single point on a slab, with a search for lower electronic states, 2 runs (80 to 91 atoms): 37 to 119 s each on 16 vCPUs (AMD EPYC, Intel Xeon).", "rev-vdW-DF2 force constants of an adsorbate by finite differences in the DFT code, 2 runs (91 atoms): 735 to 990 s each on 16 vCPUs (AMD EPYC, Intel Xeon)."]}